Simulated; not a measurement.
{"formula": "C3H8Cl5N2NaO2Os", "space_group": "P-1", "property": "relaxed structure and formation energy", "method": {"name": "r²SCAN+rVV10", "program": "dft", "known_error": "On molecular and organic crystals with hydrogen in our tests, none with a Hubbard U, it put 14 formation energies 0.1 eV per atom below their measured enthalpies, and made volumes 5% too small, on average. Its competing phases and elements may have used one too. Put on one zero, their energies agreed within 0.13 meV per atom in nine of ten, but about one magnetic run in fifty ended in another state."}, "notes": ["The values with spin–orbit coupling rest on a further run, with no atom moved and the spins started along c. All the others leave it out.", "The hull is built from a list of measured and predicted phases of these elements, in the same method. Most of those were relaxed by a learned potential and then loosely by DFT, which in a few left the potential's cell as it was.", "In our tests the cohesive energies of 22 transition metals missed by 0.4 eV per atom on average, and a compound carries its elements' errors in proportion.", "The formation energy leaves out zero-point energy, which matters with so much hydrogen, and in our tests those of compounds rich in N–H bonds lay 0.06 to 0.19 eV per atom below their measured enthalpies.", "An organic compound can lie far above the hull and still keep, since its bonds change only over high barriers.", "The groups are judged by their atoms' distances, and leave out bonds to metals.", "A label such as C1 counts that element's sites, in the structure's order.", "Our list of phases has no other structure of this formula, so none was compared.", "Its gap is called direct or indirect in the zone of the magnetic cell, which is twice as large as the crystal's primitive cell and folds its bands.", "Without a U, the gap in r²SCAN+rVV10 of a compound with moments on an open d shell can be several times too narrow.", "The magnetic orders were compared without spin–orbit coupling, which is strong on Os, and can change which is lowest.", "r²SCAN+rVV10 can choose the wrong magnetic order, or give one to a crystal that really has none."], "values": {"formation_energy_eV_per_atom": -0.683, "energy_above_hull_meV_per_atom": 174, "cohesive_energy_eV_per_atom": 4.02, "band_gap_eV": 0.63, "gap_is_direct": true, "least_direct_gap_eV": 0.63, "density_g_per_cm3": 2.84, "volume_Å3_per_atom": 13.16, "magnetic_order": "antiferromagnetic", "kind_of_order_is_decided_in_this_method": true, "net_moment_μB_per_formula_unit": 0.0, "formation_energy_with_spin_orbit_eV_per_atom": -0.685, "band_gap_with_spin_orbit_eV": 0.58, "covalent_groups_of_non_metals_per_formula_unit": {"C3H4N2": 1, "H2O": 2}, "dimensions_of_bonding": 1, "is_polar": false, "nearest_neighbours_Å": {"O–H": 0.97, "N–H": 1.02, "C–H": 1.08, "C–N": 1.33, "Os–N": 2.02, "H–Cl": 2.31, "Os–Cl": 2.31, "Na–O": 2.33}, "neighbours": {"Na": "4 O (2 at 2.33, 1 at 2.39 and 1 at 2.42 Å) and 2 Cl at 2.77 and 2.85 Å [NaO₄Cl₂ octahedron, angles 74 to 114°]", "Os": "1 N at 2.02 Å and 5 Cl (1 at 2.31, 3 at 2.34 and 1 at 2.38 Å) [OsNCl₅ octahedron]", "C1": "1 H at 1.08 Å and 2 C at 1.39 Å (C–C–C 105°)", "C2 and C3": "1 H at 1.08 Å, 1 N at 1.33 to 1.35 Å and 1 C at 1.39 Å (N–C–C 108 to 110°)", "O1 and O2": "2 H at 0.97 Å (104 to 106° apart) and 2 Na at 2.33 to 2.42 Å (Na–O–Na 89 to 91°)", "N1": "1 H at 1.02 Å, 1 C at 1.33 Å and 1 N at 1.35 Å (C–N–N 111°)", "N2": "1 C at 1.35 Å, 1 N at 1.35 Å (C–N–N 106°) and 1 Os at 2.02 Å", "H1, H5 and H6": "1 C at 1.08 Å", "H2 and H7": "1 O at 0.97 Å, facing 1 Cl at 2.31 to 2.42 Å (O–H···Cl 148 to 169°)", "H3 and H8": "1 O at 0.97 Å, facing 1 Cl at 2.54 to 2.58 Å (O–H···Cl 152 to 164°)", "H4": "1 N at 1.02 Å, facing 1 Cl at 2.32 Å (N–H···Cl 137°)", "Cl1 and Cl5": "1 H at 2.31 to 2.32 Å (bonded to another atom) and 1 Os at 2.34 Å", "Cl2 and Cl3": "1 Os at 2.34 to 2.38 Å and 1 Na at 2.77 to 2.85 Å", "Cl4": "1 Os at 2.31 Å"}, "shortest_distances_of_other_pairs_Å": {"Na–Na": 3.34, "Na–Os": 3.85}, "lowest_mixture_of_other_formulas": [{"formula": "NH4Cl", "space_group": "P-43m", "share_of_atoms": 0.545, "formation_energy_eV_per_atom": -0.706, "structure_is_from": "the Materials Project"}, {"formula": "OsC2O2Cl2", "space_group": "C2/c", "share_of_atoms": 0.318, "formation_energy_eV_per_atom": -0.869, "structure_is_from": "our own calculations"}, {"formula": "NaCl", "space_group": "Fm-3m", "share_of_atoms": 0.091, "formation_energy_eV_per_atom": -2.147, "structure_is_from": "the Materials Project"}, {"formula": "C", "share_of_atoms": 0.045}], "energy_above_that_mixture_meV_per_atom": 174}, "measured": ["Measured at 100 K: a = 6.504 Å, b = 6.856 Å, c = 13.536 Å, α = 96.82°, β = 91.23° and γ = 94.30° (Büchel et al., Inorganic Chemistry, 2009; COD 4303627). The relaxed volume is 3.1% smaller. In the measured cell, the relaxed fractional coordinates put every atom but H within 0.11 Å of its measured place, and every H within 0.24 Å. A measured place of H is often rough, above all where it was found with X-rays, which hardly see H and put it too near the atom that it is bonded to.", "Measured: volume 13.57 Å³/atom (100 K, diffraction)."], "structure": {"cell": {"a": 6.468, "b": 6.711, "c": 13.463, "alpha": 95.71, "beta": 91.5, "gamma": 95.03}, "sites": [["Na", "2i", 0.248, 0.4515, 0.0217], ["Os", "2i", 0.2586, 0.1953, 0.2649], ["C", "2i", 0.059, 0.2461, 0.5622], ["C", "2i", 0.1211, 0.7299, 0.4922], ["C", "2i", 0.2088, 0.2186, 0.4916], ["O", "2i", 0.0826, 0.7386, 0.9973], ["O", "2i", 0.4584, 0.3516, 0.8912], ["N", "2i", 0.0762, 0.7459, 0.5887], ["N", "2i", 0.1256, 0.2246, 0.3993], ["H", "2i", 0.0764, 0.248, 0.642], ["H", "2i", 0.0988, 0.8419, 0.0536], ["H", "2i", 0.1171, 0.8066, 0.9389], ["H", "2i", 0.1709, 0.7285, 0.6482], ["H", "2i", 0.274, 0.6998, 0.4682], ["H", "2i", 0.3697, 0.1928, 0.5009], ["H", "2i", 0.4489, 0.3974, 0.8252], ["H", "2i", 0.4768, 0.2095, 0.8786], ["Cl", "2i", 0.0272, 0.0225, 0.7985], ["Cl", "2i", 0.0863, 0.4639, 0.2167], ["Cl", "2i", 0.4195, 0.1438, 0.1088], ["Cl", "2i", 0.4344, 0.9375, 0.3171], ["Cl", "2i", 0.4677, 0.5673, 0.6751]], "relaxed_in": "r²SCAN+rVV10", "before_relaxation": {"source": "a measured one from the Crystallography Open Database", "space_group": "P-1", "cell": {"a": 6.504, "b": 6.856, "c": 13.536, "alpha": 96.82, "beta": 91.23, "gamma": 94.3}, "sites": [["Na", "2i", 0.2474, 0.4463, 0.0251], ["Os", "2i", 0.2629, 0.1897, 0.2645], ["C", "2i", 0.0663, 0.2456, 0.563], ["C", "2i", 0.1119, 0.7286, 0.489], ["C", "2i", 0.2134, 0.2164, 0.4925], ["O", "2i", 0.0873, 0.7312, 0.9974], ["O", "2i", 0.4529, 0.3641, 0.8889], ["N", "2i", 0.0694, 0.7439, 0.5854], ["N", "2i", 0.1331, 0.2235, 0.4011], ["H", "2i", 0.084, 0.2476, 0.633], ["H", "2i", 0.0931, 0.8322, 0.0467], ["H", "2i", 0.1237, 0.7812, 0.9412], ["H", "2i", 0.1595, 0.7342, 0.6337], ["H", "2i", 0.2417, 0.7043, 0.4611], ["H", "2i", 0.3528, 0.1942, 0.5067], ["H", "2i", 0.4484, 0.4138, 0.8303], ["H", "2i", 0.4667, 0.2342, 0.8754], ["Cl", "2i", 0.0204, 0.0227, 0.7963], ["Cl", "2i", 0.0851, 0.4523, 0.2197], ["Cl", "2i", 0.4176, 0.1391, 0.1087], ["Cl", "2i", 0.4402, 0.9384, 0.3158], ["Cl", "2i", 0.4691, 0.5788, 0.6745]]}}, "notes_on_the_results": {"notes": ["DFT reaches this structure both by itself and after a learned potential has taken the relaxation's first steps. No distortion of lower symmetry was looked for, except any that an order of spins or orbitals brings, so the crystal may be unstable against one.", "Through its 4 O and 2 Cl, Na shares edges with 2 Na and 1 Os. Through its 1 N and 5 Cl, Os shares an edge with 1 Na. That count leaves out C.", "The strongest bonds, judged by their lengths, form chains, and the shortest contact between those is H–Cl at 2.31 Å. Between atoms other than H it is O–Cl at 3.17 Å.", "The formation energy is relative to bcc Na, hcp Os, graphite, O₂ molecules, N₂ molecules, H₂ molecules and Cl₂ molecules.", "The relaxed crystal is itself among the listed phases, and the Materials Project or the COD lists a sample in its space group."]}, "run_times": {"relaxation_and_ground_state": ["The learned potential PET-MAD, first guess at the structure, which DFT may not use (44 atoms): 19 s on 4 vCPUs (Intel Xeon).", "r²SCAN+rVV10 single point, 25 runs: from 8 s (44 atoms, 24 k-points, light settings) to 62 s (44 atoms, 96 k-points, spin-polarised) on 16 vCPUs, summing to 11 min.", "r²SCAN+rVV10 relaxation, 5 runs (spin-polarised): from 39 s (44 atoms, 18 k-points, 7 steps) to 3.2 min (88 atoms, 36 k-points, 6 steps) on 16 vCPUs (AMD EPYC), summing to 9.0 min.", "r²SCAN+rVV10 single point with band energies, 3 runs (88 atoms, spin-polarised): from 50 s (12 k-points, bands at 13 k-points) to 6.3 min (36 k-points, bands at 74 k-points) on 16 vCPUs, summing to 10 min.", "r²SCAN+rVV10+SOC single point with band energies (88 atoms, 12 k-points, bands at 13 k-points): 31 min on 16 vCPUs (AMD EPYC).", "Together these used 17 vCPU-hours."]}}